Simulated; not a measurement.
{"formula": "Ag2ZnF6", "space_group": "P2_1/c", "property": "orbital make-up of the electronic states", "method": {"name": "r²SCAN, with Löwdin's projections of the states", "program": "our DFT code", "known_error": "In our tests on 61 crystals, our DFT code and VASP agreed within 0.05 eV on a centre and 1 point on a share nine times in ten, but another choice of orbitals often changes a share by 10 to 60% of itself, and typically moves a centre by 0.1 eV, or by 0.3 for an early metal's d and 0.7 for a metal's p."}, "notes": ["Our DFT code projects the states on free atoms' orbitals, made orthogonal by Löwdin's method, and our own script averages over energy, so counts and shares are approximate.", "A shell's centre is the mean energy of the middle 80% of its filled states, over all its element's atoms, and its marks are the means around their 10% and 90% points. Its count includes its share of the bonds, so a formally empty shell has one too.", "What a shell has below the lowest energy that is counted, as in the 2s bands of N, O and F, is left out, so its count can be short.", "In our tests against measurement (in arXiv:1505.05245 and arXiv:2007.11150), r²SCAN put the d states of Zn and Cd 1.6 to 3.2 eV too high.", "Energies are from the valence-band top, and states are counted down to −12 eV, or −17 for Zn 3d. A shell may have gaps between its marks, so its centre is a mean and needn't be a level. Weight in a distant band can pull a mark far out, and the centre too.", "The shares of the highest filled and the lowest empty state are means over any states that are degenerate with them. Those within 0.3 eV can differ, since a flatter band nearby can outweigh that state.", "The rest of the states lies in shells that aren't named, such as most elements' outer s, or in no orbital, as between the atoms. Most metals' empty p shells aren't projected on, so their neighbours' counts and shares take in part of that weight.", "The remaining notes are on the crystal's structure and ground state.", "r²SCAN can choose the wrong magnetic order, or give one to a crystal that really has none."], "caution": "The crystal's structure or ground state is in some doubt; see the notes after the results.", "structure": {"cell": {"a": 5.507, "b": 5.167, "c": 10.424, "beta": 118.04}, "sites": [["Ag", "4e", 0.3049, 0.0658, 0.8128], ["Zn", "2a", 0, 0, 0], ["F", "4e", 0.0221, 0.2398, 0.363], ["F", "4e", 0.262, 0.695, 0.4555], ["F", "4e", 0.3526, 0.1478, 0.1827]], "relaxed_in": "r²SCAN", "starting_structure": "a calculated one from the Alexandria database"}, "values": {"filled_shells": {"Ag 4d": {"electrons_per_atom": 9.3, "centre_eV": -2.21, "lower_mark_eV": -4.9, "upper_mark_eV": -0.5}, "Zn 3d": {"electrons_per_atom": 9.9, "centre_eV": -3.51, "lower_mark_eV": -5.0, "upper_mark_eV": -1.4}, "F 2p": {"electrons_per_atom": 5.7, "centre_eV": -3.19, "lower_mark_eV": -5.2, "upper_mark_eV": -0.9}}, "shares_within_0.3_eV_of_the_valence_band_top_percent": {"Ag 4d": 48, "F 2p": 46, "Zn 3d": 4, "the rest": 2}, "shares_within_0.3_eV_of_the_conduction_band_bottom_percent": {"Ag 4d": 58, "F 2p": 39, "the rest": 2}, "shares_of_the_highest_filled_state_percent": {"Ag 4d": 47, "F 2p": 47, "Zn 3d": 4, "the rest": 2}, "shares_of_the_lowest_empty_state_percent": {"Ag 4d": 60, "F 2p": 37, "the rest": 3}}, "ground_state": {"method": "r²SCAN", "program": "our DFT code", "energy_above_hull_meV_per_atom": 70, "magnetic_order": "antiferromagnetic"}, "notes_on_the_results": {"notes": ["The remaining notes are on the crystal's structure and ground state.", "Without a U, the gap in r²SCAN of a compound with moments on an open d shell can be several times too narrow."]}, "run_times": {"this_property": ["Our DFT code, r²SCAN single point with density of states (36 atoms, 45 k-points, 396-point k-mesh for the density of states, spin-polarised): 2.5 min on 16 vCPUs (AMD EPYC)."]}}